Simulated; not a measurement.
{"formula": "Sr2Zn12Al5", "space_group": "R-3m", "property": "Bader charges", "method": {"name": "r²SCAN, with Bader's analysis of the density", "program": "our DFT code", "known_error": "In our tests on over 100 crystals, our DFT code's and VASP's mean charges of an element differed by 0.01 e in the median, and by about 0.3 e at most, in perchlorates, where our DFT code's match a calculation with all the electrons."}, "notes": ["Sites are numbered by element in the order of the structure's list, and are given only where an element's atoms differ by 0.05 e or more.", "A Bader charge is not an oxidation state: in a salt it's usually smaller, and in an alloy it also counts how the atoms share the space.", "Our own script averages the atoms' charges, and gives any maximum of the density on a bond between two like atoms of a non-metal or metalloid to those atoms.", "Electrons between the atoms, as in an electride, count as an atom's unless the density has a maximum there."], "values": {"mean_charges_e": {"Sr": 1.3, "Zn": -0.43, "Al": 0.5}, "charges_of_unlike_sites_e": {"Al1": 0.18, "Al2": 0.72}, "mean_basin_volumes_Å3": {"Sr": 18.3, "Zn": 18.0, "Al": 14.1}}, "structure": {"cell": {"a": 9.145, "c": 13.376}, "sites": [["Sr", "6c", 0, 0, 0.3375], ["Zn", "18f", 0.2916, 0, 0], ["Zn", "18h", 0.1643, 0.8357, 0.4891], ["Al", "6c", 0, 0, 0.0978], ["Al", "9d", 0.5, 0, 0.5]], "relaxed_in": "r²SCAN", "starting_structure": "a calculated one from the Alexandria database"}, "ground_state": {"method": "r²SCAN", "program": "our DFT code", "energy_above_hull_meV_per_atom": 45, "magnetic_order": "none"}, "run_times": {"this_property": ["Our DFT code, r²SCAN single point with Bader charges (19 atoms, 7×7×7 k-mesh): 21 s on 16 vCPUs (AMD EPYC)."]}}